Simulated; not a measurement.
{"formula": "C11H18N8O3", "space_group": "Pmn2_1", "property": "refractive index and optical absorption", "method": {"name": "r²SCAN+rVV10 by independent particles, moved to HSE06's gap, without excitons, local fields, phonons or spin–orbit coupling", "program": "dft", "known_error": "In our tests on three crystals of molecules or rare-gas atoms the refractive index was 6 to 9% too high, partly because their relaxed cells are denser than the measured ones."}, "notes": ["Local fields, which are strong in a molecule or a molecular ion, would lower the index most along its bonds, and can halve the birefringence, though they hardly changed a carbonate's.", "The onsets rest on HSE06's gap, which is too narrow in such crystals, and leave out excitons, which lower a real edge and so take back much of that error, or reverse it. In our two tests, that gap lay 0.3 and 0.4 eV above the measured edge of absorption.", "Coordinates of k are in the reciprocal axes of the conventional cell.", "The remaining notes are on the crystal's structure and ground state.", "In a crystal of molecules, the gap in r²SCAN+rVV10 was typically 35 to 45% narrower than by G₀W₀ in our tests."], "values": {"refractive_index_at_long_wavelengths": 1.65, "electronic_permittivity": 2.73, "refractive_index_at_589_nm": 1.68, "refractive_index_at_589_nm_by_polarisation": {"along a": 1.76, "along b": 1.58, "along c": 1.69}, "birefringence_at_long_wavelengths": 0.167, "birefringence_at_589_nm": 0.181, "abbe_number": 37, "onset_of_direct_absorption_at_1_per_μm_eV": 4.93, "onset_above_band_gap_eV": 0.08, "onset_of_direct_absorption_at_10_per_μm_eV": 5.91, "direct_absorption_at_589_nm_per_μm": 0, "efficiency_of_an_ideal_solar_cell_0.5_μm_thick_by_direct_absorption_percent": 0.0}, "structure": {"cell": {"a": 9.45, "b": 8.804, "c": 8.684}, "sites": [["C", "2a", 0, 0.0544, 0], ["C", "2a", 0, 0.0529, 0.1773], ["C", "2a", 0, 0.2087, 0.2529], ["C", "2a", 0, 0.2701, 0.7494], ["C", "2a", 0, 0.6542, 0.2763], ["C", "2a", 0, 0.8599, 0.771], ["C", "2a", 0, 0.8859, 0.9438], ["C", "4b", 0.1193, 0.5533, 0.0726], ["C", "4b", 0.134, 0.1259, 0.9388], ["H", "2a", 0, 0.1968, 0.3779], ["H", "2a", 0, 0.7376, 0.749], ["H", "4b", 0.0913, 0.7707, 0.451], ["H", "4b", 0.0938, 0.9073, 0.7156], ["H", "4b", 0.0931, -0.0113, 0.2136], ["H", "4b", 0.0939, 0.2741, 0.221], ["H", "4b", 0.0936, 0.8345, 0.9961], ["H", "4b", 0.1654, 0.443, 0.5535], ["H", "4b", 0.2162, 0.2675, 0.7697], ["H", "4b", 0.245, 0.4821, 0.8955], ["O", "2a", 0, 0.3595, 0.6411], ["O", "4b", 0.2497, 0.0982, 0.9949], ["N", "2a", 0, 0.515, 0.999], ["N", "2a", 0, 0.7215, 0.4144], ["N", "4b", 0.1236, 0.2178, 0.8119], ["N", "4b", 0.1261, 0.622, 0.2119], ["N", "4b", 0.2426, 0.5221, 1.0044]], "relaxed_in": "r²SCAN+rVV10", "starting_structure": "a measured one from the Crystallography Open Database"}, "ground_state": {"method": "r²SCAN+rVV10", "program": "dft", "energy_above_hull_meV_per_atom": 86, "magnetic_order": "none"}, "notes_on_the_results": {"notes": ["Every transition is moved up by 1.00 eV, which makes the least direct gap 4.85 eV, as in HSE06. That is also its band gap.", "The transition across r²SCAN+rVV10's least direct gap, at the zone-boundary point k = (0, 0.5, 0), is forbidden or nearly so: its Kane energy 2|p|²/m is under 0.01 eV. The first transition at that point whose mean Kane energy is 1 eV or more lies 1.37 eV higher.", "The polarisations' onsets lie close together: their spread, from where one reaches 1 per μm to where all do, is 0.04 eV.", "Up to 12 eV, the mean ε₂, smoothed by 0.1 eV, has peaks of 7.8 at 6.5 eV and 1.3 at 7.3 eV."]}, "run_times": {"this_property": ["HSE06 single point with band energies (80 atoms, 8 k-points, bands at 4 k-points): 40 s on 32 vCPUs (Intel Xeon).", "r²SCAN+rVV10 single point with independent-particle optics (80 atoms, 36 k-points, 302 bands, k·p interpolation between the k-points): 2.2 min on 16 vCPUs (Intel Xeon).", "r²SCAN+rVV10 single point with independent-particle optics (80 atoms, 36 k-points, 1 k-point for the optics, 117 empty bands): 52 s on 16 vCPUs (Intel Xeon).", "Together these used 70 vCPU-minutes."]}}